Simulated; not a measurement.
{"formula": "CsGdMnSe3", "space_group": "Cmcm", "property": "electric field gradients and quadrupole couplings", "method": {"name": "r²SCAN+rVV10", "program": "dft", "known_error": "In our tests on 74 crystals, none a known magnet or with a U, 83 quadrupole couplings lay typically 10% from the measured ones, but small ones can be far off, and in four salts with nearly degenerate d orbitals Fe's Mössbauer splittings were mostly 1.6 to 3 times too large."}, "notes": ["The gradients are for atoms at rest. Vzz is the tensor's principal value of largest size. A coupling is the size of eQVzz/h, for the isotope's tabulated quadrupole moment Q (Stone, IAEA, INDC(NDS)-0833, 2021). A site's number counts its element's sites in the structure's order.", "Spin–orbit coupling is left out, which can move the gradients at and beside Gd. In our tests it moved some heavy elements' by next to nothing, and Bi's in Bi₂Se₃ by over half.", "The gradient at Gd is less sure than the known error says: in our tests on three metals, Gd's was 0.4 to 1.6 times the measured one.", "The gradients are those of the magnetic state, whose order, uneven filling of the orbitals or slight distortion can give a site a gradient or an asymmetry that the structure's symmetry forbids. Where it makes a site's atoms differ, the largest is given. An NQR line leaves out the hyperfine field of that order, which would split it.", "The remaining notes are on the crystal's structure and ground state.", "Without a U, the gap in r²SCAN+rVV10 of a compound with moments on an open d shell can be several times too narrow.", "r²SCAN+rVV10 can choose the wrong magnetic order, or give one to a crystal that really has none."], "caution": "The crystal's structure or ground state is in some doubt; see the notes after the results.", "structure": {"cell": {"a": 4.205, "b": 15.741, "c": 11.109}, "sites": [["Cs", "4c", 0, 0.2605, 0.25], ["Gd", "4a", 0, 0, 0], ["Mn", "4c", 0, 0.5404, 0.25], ["Se", "4c", 0, 0.9473, 0.25], ["Se", "8f", 0, 0.3797, 0.5571]], "relaxed_in": "r²SCAN+rVV10", "starting_structure": "a measured one from the Crystallography Open Database"}, "values": {"sites": {"Cs": {"Vzz_1e21_V_per_m2": 5.31, "asymmetry": 0.33, "isotope": "133Cs", "quadrupole_coupling_size_MHz": 0.441, "highest_NQR_line_MHz": 0.093}, "Gd": {"Vzz_1e21_V_per_m2": 6.45, "asymmetry": 0.45, "isotope": "155Gd", "quadrupole_coupling_size_MHz": 198, "highest_NQR_line_MHz": 102}, "Mn": {"Vzz_1e21_V_per_m2": -3.39, "asymmetry": 0.24, "Vzz_axis": "along c", "isotope": "55Mn", "quadrupole_coupling_size_MHz": 27.0, "highest_NQR_line_MHz": 8.02}, "Se1": {"Vzz_1e21_V_per_m2": 5.57, "asymmetry": 0.3}, "Se2": {"Vzz_1e21_V_per_m2": 6.73, "asymmetry": 0.01}}}, "ground_state": {"method": "r²SCAN+rVV10", "program": "dft", "energy_above_hull_meV_per_atom": 0, "magnetic_order": "antiferromagnetic"}, "notes_on_the_results": {"notes": ["By Löwdin's projections, Mn's d orbitals hold 5.39 electrons, and dxy + dx²−y² − (dxz + dyz)/2 − dz² is −0.03, with z along the axis of Vzz. These counts move charge from anions to cations, so they compare only between sites with like neighbours, and to about 0.03 electron. A positive imbalance makes Vzz more positive, but uneven p orbitals, which aren't counted, often outweigh it.", "The remaining notes are on the crystal's structure and ground state.", "In its magnetic order, a distortion shifts atoms by up to 0.01 Å, which is averaged out in the structure that is given."]}, "run_times": {"this_property": ["r²SCAN+rVV10 single point with electric field gradients (24 atoms, 60 k-points, spin-polarised): 2.3 min on 16 vCPUs (AMD EPYC).", "r²SCAN+rVV10 single point (24 atoms, 60 k-points, spin-polarised): 3.4 min on 16 vCPUs (AMD EPYC).", "Together these used 90 vCPU-minutes."]}}